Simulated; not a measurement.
{"material": "amorphous Zr₇₆Y₂₄ oxide", "nominal_atomic_percent": {"O": 65.28, "Y": 8.33, "Zr": 26.39}, "how_its_cells_were_made": "The learned potential PET-MAD-S 1.6 cooled 6 melts of about 98 atoms (starting temperature 3800 to 4300 K) at 84 to 840 K/ps, with its pressure corrected to DFT's, to 45% of their starting temperature, and then to 300 K in a few ps. VASP, in r²SCAN+rVV10 without spin, then relaxed each glass's atoms and volume at 0 K. Springs kept the hot anions from pairing. So fast a quench leaves more disorder than a real glass has, and the composition may really crystallise or unmix.", "cell": "Number 3 of 6. One cell's values scatter about the glass's.", "atoms_in_the_cell": {"O": 64, "Y": 8, "Zr": 26}, "structure": {"method": "A learned potential's quench, last relaxed in r²SCAN+rVV10 by our DFT code.", "cubic_cell_side_angstrom": 10.71, "positions_angstrom": {"O": [[6.04, 7.82, 2.42], [6.33, 6.16, 4.58], [6.86, 10.62, 2.84], [10.57, 9.55, 8.3], [1.89, 9.05, 6.53], [8.14, 8.08, 9.2], [9.62, 0.97, 5.26], [3.88, 1.83, 5.42], [2.01, 3.58, 8.4], [2.44, 2.4, 2.47], [9.59, 1.25, 9.4], [6.16, 2.72, 2.36], [3.97, 9.34, 8.97], [7.72, 1.78, 7.53], [0.68, 5.39, 10.22], [4.71, 0.72, 0.84], [8.81, 6.15, 0.03], [0.44, 8.16, 1.35], [1.31, 7.18, 4.25], [9.73, 4.69, 6.36], [1.33, 5.69, 6.42], [6.09, 6.32, 10.38], [3.82, 6.3, 7.62], [5.0, 1.57, 8.39], [8.14, 3.3, 0.76], [10.03, 6.58, 8.12], [1.49, 0.76, 5.29], [5.88, 9.14, 0.28], [9.03, 6.04, 4.18], [1.89, 7.79, 9.33], [9.3, 9.28, 4.05], [0.35, 4.85, 2.36], [7.33, 2.09, 4.94], [8.59, 7.98, 1.99], [7.0, 4.16, 6.71], [7.2, 0.89, 10.37], [9.5, 3.42, 4.19], [9.08, 9.59, 0.16], [6.44, 6.87, 7.24], [3.95, 4.83, 10.39], [1.36, 3.49, 4.86], [6.85, 8.82, 4.89], [6.8, 5.49, 2.19], [4.37, 8.54, 6.25], [2.85, 2.27, 10.48], [1.09, 10.5, 2.55], [2.2, 0.94, 7.92], [5.85, 0.18, 5.89], [6.13, 3.59, 9.64], [0.41, 2.91, 0.38], [9.31, 0.98, 2.32], [1.42, 0.08, 10.31], [4.07, 0.47, 3.23], [0.11, 2.55, 7.34], [6.61, 9.98, 8.44], [4.28, 3.68, 7.1], [4.3, 4.43, 2.29], [3.83, 8.49, 3.61], [9.24, 4.07, 9.03], [3.13, 6.6, 1.68], [3.2, 9.36, 1.23], [5.35, 3.73, 4.76], [8.42, 9.79, 6.68], [3.8, 5.97, 4.9]], "Y": [[8.0, 5.95, 8.44], [7.4, 4.22, 3.93], [10.48, 7.63, 9.96], [2.25, 4.3, 1.12], [3.92, 7.08, 9.7], [10.57, 9.81, 5.94], [0.37, 1.84, 3.59], [3.55, 10.33, 5.22]], "Zr": [[4.34, 2.56, 3.42], [5.87, 4.51, 0.75], [7.94, 2.58, 9.37], [0.14, 5.22, 4.58], [9.9, 9.65, 2.02], [8.63, 10.16, 8.85], [0.84, 1.88, 9.37], [4.76, 6.37, 3.16], [7.74, 0.04, 4.83], [7.5, 1.39, 1.59], [0.33, 4.88, 8.01], [2.11, 2.43, 6.4], [5.04, 9.63, 2.18], [9.07, 2.77, 6.2], [6.23, 8.85, 6.81], [2.61, 0.65, 1.23], [5.29, 5.39, 6.31], [2.06, 8.06, 2.48], [7.39, 7.77, 0.4], [2.66, 7.16, 6.09], [5.25, 10.71, 9.7], [9.9, 4.57, 0.68], [1.97, 9.66, 8.59], [7.81, 7.52, 3.74], [5.79, 2.24, 6.45], [3.98, 3.25, 9.08]]}}, "density": {"method": "The volume that VASP's r²SCAN+rVV10 gave after the learned potential's quench.", "known_error": "It was 4% from the measured density (root mean square) in 45 oxide glasses and dense films.", "g_per_cm3": 5.55}, "thermal_conductivity": {"method": "Calculated by the harmonic theory of Allen and Feldman, in r²SCAN+rVV10 without spin, by our plane-wave PAW DFT code. That relaxed the cell's atoms again at its volume, to 0.003 eV/Å, and found its force constants by perturbation theory, at 500 eV and Γ. They were interpolated to 4×4×4 wavevectors, with the long-ranged forces of the Born charges. A mode's diffusivity sums its couplings to the others by the heat flux, and we gave that sum's delta function a Gaussian's standard deviation of 1.1 meV, which is four spacings of the lower half of the modes. The modes have Bose–Einstein statistics, and the structure is frozen at every temperature. Anharmonicity, the long free paths of sound waves, any electrons' heat and a film's interfaces are left out.", "known_error": "It usually reads low, and it failed its check on films. For about 55 bulk oxide glasses at room temperature, it gave a median 0.8 of the measured value, and 0.65 to 1.1 for eight in ten. About a quarter of those were measured as diffusivities, which we multiplied by our own heat capacities. For 19 oxide and nitride films the median was 0.8 too, but that range was 0.5 to 1.6, and it predicted the changes between one laboratory's films no better than assuming none. In–Zn and In–Ga–Zn oxides read 0.45 to 0.75, and no oxide of Hf or Zr could be checked. Other temperatures are nearly unchecked, and the cold values can be much lower still, as Si₃N₄'s was at 100 K.", "at_300_k_w_per_m_k": 1.08, "along_x_y_and_z_at_300_k_w_per_m_k": [1.14, 1.07, 1.04], "by_temperature_w_per_m_k": {"100 K": 0.522, "150 K": 0.747, "200 K": 0.903, "250 K": 1.01, "300 K": 1.08, "400 K": 1.17, "500 K": 1.22, "600 K": 1.25}}, "dielectric_response": {"method": "Perturbation theory in r²SCAN+rVV10 by our DFT code, on a shifted 2×2×2 mesh, with the ions' part from the harmonic modes at Γ. One soft mode can dominate that part in a cell.", "known_error": "These weren't themselves checked against measurements. In 356 oxide cells both constants were a median 2% above those of a method in VASP, whose static constant erred by about 25% against measured oxides. That one was 1.6 to 1.8 times too high for five of nine films with much La or Zr, and only 0.4 to 0.6 of the four highest measured constants, those of Nb₂O₅, SrTa₂O₆, LaLuO₃ and a bismuth borate.", "electronic_dielectric_constant": 4.65, "static_dielectric_constant": 25.9, "mean_born_charges_e": {"O": -2.58, "Y": 3.9, "Zr": 5.16}}, "notes_on_the_results": {"remarks": ["4 of the 6 melts showed Bragg peaks at first, and ended amorphous only when cooled again, faster."]}, "run_times": ["r²SCAN+rVV10 relaxation, perturbation theory with a field and Allen–Feldman sums in our DFT code (98 atoms): 595 s on 16 vCPUs (AMD EPYC)."]}